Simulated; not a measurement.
{"formula": "RbCaICl2", "space_group": "P4/mmm", "property": "spin–orbit splittings at the band edges", "method": {"name": "r²SCAN with spin–orbit coupling", "program": "dft", "known_error": "In our tests on 11 semiconductors with no atom heavier than tellurium, r²SCAN's split-off energies were typically 5% under the measured ones (in Carrier and Wei, arXiv:cond-mat/0403409), while its gaps are usually too narrow, and its spin splittings have had only one test against measurement (Sakano et al., arXiv:1205.3005)."}, "notes": ["The bands, and so the gap, were made self-consistent with spin–orbit coupling, with no atom moved.", "The crystal has an inversion, which with time reversal keeps every level twofold, so no band's spins are split.", "The remaining notes are on the crystal's structure and ground state.", "The gap of a halide in r²SCAN+rVV10 is typically 25 to 35% too narrow, by our tests.", "With spin–orbit coupling a gap in r²SCAN+rVV10 is usually too narrow, so it needn't be nearer the real one than the gap without."], "structure": {"cell": {"a": 5.34, "c": 6.163}, "sites": [["Rb", "1a", 0, 0, 0], ["Ca", "1d", 0.5, 0.5, 0.5], ["I", "1c", 0.5, 0.5, 0], ["Cl", "2e", 0, 0.5, 0.5]], "relaxed_in": "r²SCAN+rVV10", "starting_structure": "a calculated one from the Alexandria database"}, "values": {"r²SCAN_gap_without_the_coupling_eV": 5.17, "r²SCAN_gap_with_the_coupling_eV": 4.96, "valence_top_at": "A", "conduction_bottom_at": "Γ", "valence_spin_splitting_meV": 0, "valence_spin_splitting_coefficient_α_eV_Å": 0, "conduction_spin_splitting_meV": 0, "conduction_spin_splitting_coefficient_α_eV_Å": 0}, "ground_state": {"method": "r²SCAN+rVV10", "program": "dft", "energy_above_hull_meV_per_atom": 61, "magnetic_order": "none"}, "notes_on_the_results": {"notes": ["Without the coupling, the valence edge at A has three levels within 286 meV. With it, the second pair of levels there lies 330 meV lower than the first, and the third 505 meV lower. The closest fit to one threefold level has a split-off energy of 284 meV. That doesn't count as a value, since the fit misses one of the levels by 122 meV.", "Without the coupling, the conduction edge at Γ has three levels within 213 meV. With it, the second pair of levels there lies 207 meV higher than the first, and the third 216 meV higher. The closest fit to one threefold level has a split-off energy of 13 meV. That doesn't count as a value, since unrelated levels can fit so small an energy by chance."]}, "run_times": {"this_property": ["r²SCAN single point, 2 runs (5 atoms): 7 s (54 k-points) and 11 s (200 k-points) on 4 vCPUs (Intel Xeon).", "r²SCAN single point with band energies, 2 runs (5 atoms, 54 k-points): 6 s (bands at 6 k-points) and 10 s (bands at 43 k-points) on 4 vCPUs (Intel Xeon).", "r²SCAN+SOC single point with band energies (5 atoms, 54 k-points, with a search for the band edges over many further k-points): 8 s on 16 vCPUs (Intel Xeon).", "Together these used 4.4 vCPU-minutes."]}}